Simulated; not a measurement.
{"series": "Permittivity and gap: anatase TiO₂ with 1 M for Ti and 1 interstitial H in 8 formula units, in the lowest arrangement found, stress-free", "what_changes": "M", "about": "These values are gathered from the members' own records, and the series may have further members that aren't given here. A pair of members is compared in the methods that have both. The methods disagree on it if two put it in opposite orders, each by more than any stated margin, and it's otherwise too close to tell if one is within that margin. Signs are counted likewise. A percentage is null where the mean size is within the margin. Agreement between methods doesn't show that they're right.", "quantities": [{"quantity": "1000 over the mean static permittivity", "methods_and_checks": ["DFT in VASP at 0 K, in small ordered cells, from structures that the learned potential PET-MAD proposed. Each functional has its own relaxations. A ferroelectric cell's permittivity is that of one frozen domain. So a dopant or strain that makes it more polar can lower it here, and yet raise it at room temperature, by bringing the Curie point nearer. No such permittivity has a check against measurements. Of the checks against measurements that bear on such cells, r²SCAN+rVV10 passed 1 and missed 3, as the members' records say. It missed the check of changes with doping and alloying. A doped cell is one arrangement in one shape of cell, either of which can decide the sign of a change."], "members": [{"member": "Al", "note": "By formal charges, its ions' shifts give a polarisation in µC/cm² of 5.1 in r²SCAN+rVV10, 5 in PBEsol and 4.6 in the LDA.", "r²SCAN+rVV10": 25.1, "PBEsol": 23.0, "LDA": 27.4}, {"member": "B", "note": "By formal charges, its ions' shifts give a polarisation in µC/cm² of 25.9 in r²SCAN+rVV10, 26.1 in PBEsol and 26.6 in the LDA. Its own record lists a doubt.", "r²SCAN+rVV10": 25.3, "PBEsol": 23.2, "LDA": 28.1}, {"member": "Bi", "note": "By formal charges, its ions' shifts give a polarisation in µC/cm² of 7.2 in r²SCAN+rVV10, 7.1 in PBEsol and 7.4 in the LDA. Its own record lists a doubt.", "r²SCAN+rVV10": 25.1, "PBEsol": 20.5, "LDA": 29.3}, {"member": "Dy", "note": "By formal charges, its ions' shifts give a polarisation in µC/cm² of 5.7 in r²SCAN+rVV10, 5.6 in PBEsol and 5.8 in the LDA. Its own record lists a doubt.", "r²SCAN+rVV10": 20.0, "PBEsol": 18.0, "LDA": 30.2}, {"member": "Er", "note": "By formal charges, its ions' shifts give a polarisation in µC/cm² of 5.4 in r²SCAN+rVV10, 5.5 in PBEsol and 5.1 in the LDA. Its own record lists a doubt.", "r²SCAN+rVV10": 17.0, "PBEsol": 16.0, "LDA": 28.5}, {"member": "Ga", "note": "By formal charges, its ions' shifts give a polarisation in µC/cm² of 4.6 in r²SCAN+rVV10, 4.5 in PBEsol and 4.2 in the LDA.", "r²SCAN+rVV10": 23.7, "PBEsol": 22.2, "LDA": 27.1}, {"member": "Gd", "note": "By formal charges, its ions' shifts give a polarisation in µC/cm² of 6 in r²SCAN+rVV10, 5.9 in PBEsol and 6.3 in the LDA. Its own record lists a doubt.", "r²SCAN+rVV10": 24.5, "PBEsol": 21.0, "LDA": 31.4}, {"member": "In", "note": "By formal charges, its ions' shifts give a polarisation in µC/cm² of 1.1 in r²SCAN+rVV10, 0.9 in PBEsol and 0.1 in the LDA.", "r²SCAN+rVV10": 18.4, "PBEsol": 17.1, "LDA": 22.5}, {"member": "La", "note": "By formal charges, its ions' shifts give a polarisation in µC/cm² of 6.8 in r²SCAN+rVV10, 6.8 in PBEsol and 7.5 in the LDA. Its own record lists a doubt.", "r²SCAN+rVV10": 26.5, "PBEsol": 22.5, "LDA": 31.8}, {"member": "Lu", "note": "By formal charges, its ions' shifts give a polarisation in µC/cm² of 4.4 in r²SCAN+rVV10, 4.4 in PBEsol and 3.4 in the LDA. Its own record lists a doubt.", "r²SCAN+rVV10": 20.9, "PBEsol": 17.0, "LDA": 24.8}, {"member": "Nd", "note": "By formal charges, its ions' shifts give a polarisation in µC/cm² of 6.5 in r²SCAN+rVV10, 6.4 in PBEsol and 7 in the LDA. Its own record lists a doubt.", "r²SCAN+rVV10": 27.5, "PBEsol": 23.7, "LDA": 32.6}, {"member": "Sc", "note": "By formal charges, its ions' shifts give a polarisation in µC/cm² of 2.5 in r²SCAN+rVV10, 2.3 in PBEsol and 1.3 in the LDA.", "r²SCAN+rVV10": 23.1, "PBEsol": 20.8, "LDA": 25.7}, {"member": "Y", "note": "By formal charges, its ions' shifts give a polarisation in µC/cm² of 5.8 in r²SCAN+rVV10, 5.7 in PBEsol and 5.7 in the LDA. Its own record lists a doubt.", "r²SCAN+rVV10": 17.8, "PBEsol": 16.8, "LDA": 29.6}], "agreement": {"margin": 0.4, "all methods": {"on_each_member's_sign": {"agree": 13, "disagree": 0}, "on_each_pair's_order": {"agree": 43, "disagree": 26, "too_close_to_tell": 9}}, "PBEsol against r²SCAN+rVV10": {"on_each_member's_sign": {"agree": 13, "disagree": 0}, "on_each_pair's_order": {"agree": 63, "disagree": 6, "too_close_to_tell": 9}, "mean_difference": -2.55, "mean_absolute_difference_as_percent_of_the_mean_size": 11.2, "mean_absolute_difference_in_changes_between_members_as_percent_of_their_mean_size": 35.9}, "LDA against r²SCAN+rVV10": {"on_each_member's_sign": {"agree": 13, "disagree": 0}, "on_each_pair's_order": {"agree": 51, "disagree": 20, "too_close_to_tell": 7}, "mean_difference": 5.7, "mean_absolute_difference_as_percent_of_the_mean_size": 25.1, "mean_absolute_difference_in_changes_between_members_as_percent_of_their_mean_size": 91.3}}}, {"quantity": "the permittivity between fields of ±1 MV/cm along the most polarisable axis", "methods_and_checks": ["DFT in VASP at 0 K, in small ordered cells, from structures that the learned potential PET-MAD proposed. Each functional has its own relaxations. Of the checks against measurements that bear on such cells, r²SCAN+rVV10 passed none and missed 1, as the members' records say. A doped cell is one arrangement in one shape of cell, either of which can decide the sign of a change."], "members": [{"member": "Al", "r²SCAN+rVV10": 50.0, "PBEsol": 54.9, "LDA": 44.2}, {"member": "B", "note": "Its own record lists a doubt.", "r²SCAN+rVV10": 50.0, "PBEsol": 54.6, "LDA": 44.2}, {"member": "Bi", "note": "Its own record lists a doubt.", "r²SCAN+rVV10": 52.4, "PBEsol": 65.7, "LDA": 41.2}, {"member": "Dy", "note": "Its own record lists a doubt.", "r²SCAN+rVV10": 67.0, "PBEsol": 70.9, "LDA": 42.2}, {"member": "Er", "note": "Its own record lists a doubt.", "r²SCAN+rVV10": 74.2, "PBEsol": 79.3, "LDA": 46.0}, {"member": "Ga", "r²SCAN+rVV10": 52.8, "PBEsol": 56.7, "LDA": 44.7}, {"member": "Gd", "note": "Its own record lists a doubt.", "r²SCAN+rVV10": 56.6, "PBEsol": 63.6, "LDA": 39.6}, {"member": "In", "r²SCAN+rVV10": 71.0, "PBEsol": 74.9, "LDA": 59.8}, {"member": "La", "note": "Its own record lists a doubt.", "r²SCAN+rVV10": 50.4, "PBEsol": 58.9, "LDA": 37.7}, {"member": "Lu", "note": "Its own record lists a doubt.", "r²SCAN+rVV10": 65.2, "PBEsol": 74.0, "LDA": 55.7}, {"member": "Nd", "note": "Its own record lists a doubt.", "r²SCAN+rVV10": 49.0, "PBEsol": 56.9, "LDA": 37.2}, {"member": "Sc", "r²SCAN+rVV10": 53.3, "PBEsol": 58.6, "LDA": 48.9}, {"member": "Y", "note": "Its own record lists a doubt.", "r²SCAN+rVV10": 72.0, "PBEsol": 75.6, "LDA": 43.5}], "agreement": {"margin": 1.8, "all methods": {"on_each_member's_sign": {"agree": 13, "disagree": 0}, "on_each_pair's_order": {"agree": 36, "disagree": 23, "too_close_to_tell": 19}}, "PBEsol against r²SCAN+rVV10": {"on_each_member's_sign": {"agree": 13, "disagree": 0}, "on_each_pair's_order": {"agree": 59, "disagree": 2, "too_close_to_tell": 17}, "mean_difference": 6.21, "mean_absolute_difference_as_percent_of_the_mean_size": 10.6, "mean_absolute_difference_in_changes_between_members_as_percent_of_their_mean_size": 27.9}, "LDA against r²SCAN+rVV10": {"on_each_member's_sign": {"agree": 13, "disagree": 0}, "on_each_pair's_order": {"agree": 41, "disagree": 15, "too_close_to_tell": 22}, "mean_difference": -13.8, "mean_absolute_difference_as_percent_of_the_mean_size": 23.4, "mean_absolute_difference_in_changes_between_members_as_percent_of_their_mean_size": 86.3}}}, {"quantity": "the gap, in eV", "methods_and_checks": ["DFT in VASP at 0 K, in small ordered cells, from structures that the learned potential PET-MAD proposed. Each functional has its own relaxations, but for the hybrids and any G₀W₀, which are on the r²SCAN+rVV10 structures. Of the checks against measurements that bear on such cells, HSE06 passed 1 and missed none, as the members' records say. A doped cell is one arrangement in one shape of cell, either of which can decide the sign of a change."], "members": [{"member": "Al", "r²SCAN+rVV10": 2.51, "PBEsol": 2.11, "LDA": 2.09, "HSE06": 3.67, "dielectric-dependent hybrid": 3.6}, {"member": "B", "note": "Its own record lists a doubt.", "r²SCAN+rVV10": 2.52, "PBEsol": 2.13, "LDA": 2.1, "HSE06": 3.63, "dielectric-dependent hybrid": 3.63}, {"member": "Bi", "note": "Its own record lists a doubt.", "r²SCAN+rVV10": 2.04, "PBEsol": 1.67, "LDA": 1.69, "HSE06": 2.99, "dielectric-dependent hybrid": 2.96}, {"member": "Dy", "note": "Its own record lists a doubt.", "r²SCAN+rVV10": 2.65, "PBEsol": 2.24, "LDA": 2.31, "HSE06": 3.82, "dielectric-dependent hybrid": 3.8}, {"member": "Er", "note": "Its own record lists a doubt.", "r²SCAN+rVV10": 2.59, "PBEsol": 2.19, "LDA": 2.25, "HSE06": 3.75, "dielectric-dependent hybrid": 3.72}, {"member": "Ga", "r²SCAN+rVV10": 2.5, "PBEsol": 2.12, "LDA": 2.11, "HSE06": 3.66, "dielectric-dependent hybrid": 3.57}, {"member": "Gd", "note": "Its own record lists a doubt.", "r²SCAN+rVV10": 2.72, "PBEsol": 2.29, "LDA": 2.36, "HSE06": 3.89, "dielectric-dependent hybrid": 3.87}, {"member": "In", "r²SCAN+rVV10": 2.52, "PBEsol": 2.16, "LDA": 2.13, "HSE06": 3.67, "dielectric-dependent hybrid": 3.61}, {"member": "La", "note": "Its own record lists a doubt.", "r²SCAN+rVV10": 2.85, "PBEsol": 2.39, "LDA": 2.46, "HSE06": 4.03, "dielectric-dependent hybrid": 4.0}, {"member": "Lu", "note": "Its own record lists a doubt.", "r²SCAN+rVV10": 2.58, "PBEsol": 2.17, "LDA": 2.16, "HSE06": 3.74, "dielectric-dependent hybrid": 3.71}, {"member": "Nd", "note": "Its own record lists a doubt.", "r²SCAN+rVV10": 2.83, "PBEsol": 2.37, "LDA": 2.45, "HSE06": 4.01, "dielectric-dependent hybrid": 3.98}, {"member": "Sc", "r²SCAN+rVV10": 2.56, "PBEsol": 2.17, "LDA": 2.16, "HSE06": 3.73, "dielectric-dependent hybrid": 3.65}, {"member": "Y", "note": "Its own record lists a doubt.", "r²SCAN+rVV10": 2.63, "PBEsol": 2.23, "LDA": 2.3, "HSE06": 3.8, "dielectric-dependent hybrid": 3.78}], "agreement": {"margin": 0.02, "all methods": {"on_each_member's_sign": {"agree": 13, "disagree": 0}, "on_each_pair's_order": {"agree": 64, "disagree": 2, "too_close_to_tell": 12}}, "PBEsol against r²SCAN+rVV10": {"on_each_member's_sign": {"agree": 13, "disagree": 0}, "on_each_pair's_order": {"agree": 65, "disagree": 0, "too_close_to_tell": 13}, "mean_difference": -0.405, "mean_absolute_difference_as_percent_of_the_mean_size": 15.7, "mean_absolute_difference_in_changes_between_members_as_percent_of_their_mean_size": 16.9}, "LDA against r²SCAN+rVV10": {"on_each_member's_sign": {"agree": 13, "disagree": 0}, "on_each_pair's_order": {"agree": 68, "disagree": 0, "too_close_to_tell": 10}, "mean_difference": -0.379, "mean_absolute_difference_as_percent_of_the_mean_size": 14.7, "mean_absolute_difference_in_changes_between_members_as_percent_of_their_mean_size": 18.5}, "HSE06 against r²SCAN+rVV10": {"on_each_member's_sign": {"agree": 13, "disagree": 0}, "on_each_pair's_order": {"agree": 67, "disagree": 0, "too_close_to_tell": 11}, "mean_difference": 1.15, "mean_absolute_difference_as_percent_of_the_mean_size": 44.4, "mean_absolute_difference_in_changes_between_members_as_percent_of_their_mean_size": 23.4}, "dielectric-dependent hybrid against r²SCAN+rVV10": {"on_each_member's_sign": {"agree": 13, "disagree": 0}, "on_each_pair's_order": {"agree": 67, "disagree": 0, "too_close_to_tell": 11}, "mean_difference": 1.11, "mean_absolute_difference_as_percent_of_the_mean_size": 42.9, "mean_absolute_difference_in_changes_between_members_as_percent_of_their_mean_size": 29.3}}}]}